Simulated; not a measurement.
{"formula": "Rb2USe2S2", "space_group": "Immm", "property": "Bader charges", "method": {"name": "r²SCAN+rVV10, with Bader's analysis of the density", "program": "our DFT code", "known_error": "In our tests on over 100 crystals, our DFT code's and VASP's mean charges of an element differed by 0.01 e in the median, and by about 0.3 e at most, in perchlorates, where our DFT code's match a calculation with all the electrons."}, "notes": ["A Bader charge is not an oxidation state: in a salt it's usually smaller, and in an alloy it also counts how the atoms share the space.", "Our own script averages the atoms' charges, and gives any maximum of the density on a bond between two like atoms of a non-metal or metalloid to those atoms.", "The values leave out spin–orbit coupling.", "The remaining notes are on the crystal's structure and ground state.", "The ground state's two gaps alone don't show whether spin–orbit coupling has inverted the bands.", "With spin–orbit coupling a gap in r²SCAN+rVV10 is usually too narrow, unless the bands are inverted, so it needn't be nearer the real one than the gap without."], "caution": "The crystal's structure or ground state is in some doubt; see the notes after the results.", "structure": {"cell": {"a": 4.213, "b": 7.128, "c": 14.601}, "sites": [["Rb", "4i", 0, 0, 0.3385], ["U", "2b", 0, 0.5, 0.5], ["Se", "4g", 0, 0.2515, 0], ["S", "4j", 0.5, 0, 0.1658]], "relaxed_in": "r²SCAN+rVV10", "starting_structure": "a calculated one from the Alexandria database"}, "values": {"mean_charges_e": {"Rb": 0.82, "U": 2.05, "Se": -0.92, "S": -0.93}, "mean_basin_volumes_Å3": {"Rb": 28.6, "U": 18.5, "Se": 35.2, "S": 36.6}}, "ground_state": {"method": "r²SCAN+rVV10", "program": "our DFT code", "energy_above_hull_meV_per_atom": 99, "magnetic_order": "none"}, "notes_on_the_results": {"notes": ["The remaining notes are on the crystal's structure and ground state.", "At its size, the gap in r²SCAN+rVV10 is typically 20 to 40% too narrow, by our tests, and can be under half the real one."]}, "run_times": {"this_property": ["Our DFT code, r²SCAN+rVV10 single point with Bader charges (7 atoms, 200 k-points): 67 s on 4 vCPUs (Intel Xeon)."]}}